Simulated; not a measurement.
{"formula": "Y2NbIr3", "space_group": "P6_3/mmc", "property": "Mössbauer parameters", "of": {"nucleus": "193Ir"}, "method": {"name": "r²SCAN", "program": "dft", "known_error": "These runs use's own PAW data, which differ from the ground state's."}, "notes": ["Spin–orbit coupling is left out, which can move the gradients at and beside Ir. In our tests it moved some heavy elements' by next to nothing, and Bi's in Bi₂Se₃ by over half."], "structure": {"cell": {"a": 5.607, "c": 8.258}, "sites": [["Y", "4f", "1/3", "2/3", 0.0629], ["Nb", "2a", 0, 0, 0], ["Ir", "6h", 0.8274, 0.6548, 0.25]], "relaxed_in": "r²SCAN", "starting_structure": "a guess, made by putting other elements into another crystal's structure, and relaxing or resizing it with learned potentials"}, "values": {"sites": {"Ir": {"isomer_shift_mm_per_s": 1.29, "quadrupole_splitting_mm_per_s": 2.8, "Vzz_1e21_V_per_m2": 17.1, "asymmetry": 0.62, "Vzz_axis": "along c"}}}, "ground_state": {"method": "r²SCAN", "program": "dft", "energy_above_hull_meV_per_atom": 0, "magnetic_order": "none"}, "notes_on_the_results": {"notes": ["The parameters are for atoms at rest. Velocities are for the γ ray of 73 keV. The splitting has the sign of eQVzz, for the ground level's tabulated quadrupole moment Q of +751 mb (Stone, IAEA, INDC(NDS)-0833, 2021).", "By Löwdin's projections in the DFT code, Ir's d orbitals hold 7.97 electrons, and dxy + dx²−y² − (dxz + dyz)/2 − dz² is −0.05, with z along the axis of Vzz. These counts move charge from anions to cations, so they compare only between sites with like neighbours, and to about 0.03 electron. A positive imbalance makes Vzz more positive, but uneven p orbitals, which aren't counted, often outweigh it.", "The isomer shift is against Ir metal, from the density at the nucleus by a straight line that is fitted to the measured shifts of 7 sites. So few sites make the known error itself unsure, and five of them are complex ions, which we calculated in salts of our own choice."]}, "run_times": {"this_property": ["r²SCAN single point with electric field gradients (12 atoms, 1,152 k-points): 84 s on 4 vCPUs (Intel Xeon).", "r²SCAN single point with electric field gradients on a coarser k-mesh as a check (12 atoms, 486 k-points): 43 s on 4 vCPUs (Intel Xeon).", "r²SCAN single point (12 atoms, 486 k-points): 26 s on 4 vCPUs (AMD EPYC).", "Together these used 10 vCPU-minutes."]}}